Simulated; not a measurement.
{"material": "amorphous SiO₂/largely crystalline HfO₂ with an oxide layer of 75% V and 25% Y", "family": "dipole layers between amorphous silica and largely crystalline hafnia", "design": {"dopant": "V", "codopant": "Y", "share": 25}, "added_cations_1e14_per_cm2": {"V": 5.44, "Y": 1.81}, "method": "Learned potentials made this structure. NEP89 quenched the two films, and PET-MAD relaxed them, and then, with every mass set to 25 u, melted the middle of the stack at 5000 K, held it at 3200 K for 4.5 ps, cooled it to 1400 K in 9 ps and then to 100 K, and relaxed it. r²SCAN at 500 eV (PAW, Γ point, dipole correction) then relaxed it for up to 12 steps, towards 0.12 eV/Å. Atoms tagged 0 stayed where the potentials put them, and those tagged 2 moved as one body. The undoped stacks' and crystalline oxides' values were calculated beforehand in the DFT code, with the same PAW files. A threshold shift is the vacuum step of a blank, which is the same stack with a layer of HfO₂, less this stack's.", "check_against_measurements": "This method missed its check: for six elements, differences between mean shifts were 0.32 V off, where 0.25 was allowed and predicting no change gives 0.44. That supports a large change's direction, and not its size. The other quantities are unchecked. No measured shift was compared for V. Measured with Y alone, in other stacks: −0.14 V for 0.1 nm of its oxide, and −0.22 V for 0.7 nm (Zheng et al., IEEE Transactions on Electron Devices, 2022).", "limits": "There is no silicon channel, gate metal or fixed charge, and the layer was put at the interface by hand. The potentials have no explicit long-range electrostatics. PET-MAD's energies favour large dipoles more than r²SCAN's do, so it probably exaggerates differences between layers. The slab's free faces can set its gap. The melt's height is fixed by an assumed volume for each oxide, which the added thickness mostly repeats.", "note": "This is one small glass. Its step scatters from glass to glass by 0.6 to 1.2 V, depending on the layer, so only the mean of many is a prediction. A state's shares are as the DFT code divides it among the atoms, and another division would give other shares.", "zero_of_the_shifts": "The blank only adds HfO₂ to HfO₂, which should shift nothing, yet its vacuum step lies 0.26 ± 0.05 V from that of the stack with no layer, for an unknown cause. So the zero of these shifts is unsure by about that much, and those from the blank were mostly more negative than the measured ones.", "threshold_shift_of_all_cells_V": {"mean": -0.318, "standard_error": 0.074, "cells": 126, "mean_from_the_stack_with_no_layer": -0.05}, "r2SCAN": {"vacuum_step_hafnia_less_silica_eV": -0.803, "slab_gap_eV": 1.549, "highest_filled_state_shares": {"Si": 0.01, "O": 0.95, "Hf": 0.04, "Y": 0.0, "V": 0.0}, "lowest_empty_state_shares": {"Si": 0.01, "O": 0.27, "Hf": 0.0, "Y": 0.0, "V": 0.72}, "threshold_shift_V": -1.219, "largest_force_left_eV_per_angstrom": 0.105, "dopants": {"V": {"effective_coordination_number": 3.94, "oxygen_bond_angstrom": 1.727, "share_of_its_oxygens_on_Si": 0.2, "share_of_its_oxygens_on_Hf": 0.56}, "Y": {"effective_coordination_number": 5.94, "oxygen_bond_angstrom": 2.29, "share_of_its_oxygens_on_Si": 0.38, "share_of_its_oxygens_on_Hf": 0.38}}, "Si_O_Si_bridges": 42, "oxygens_on_one_Si": 12, "O_O_bonds": 0}, "structure_from_the_learned_potentials": {"cell_angstrom": [10.5, 10.5, 30.0], "elements": "Si O Si O Si O Si Si O O O Si O Si O O O Si O O O O Si O Si O O O O Si O O O O O O Si Si Si Si Si O O O O O Si O O O O O O O O O Si O O O Si Si O O O Si O Si O O Si Si O O Hf Hf O O Hf O Hf O O O O Hf Hf O Hf O Hf O O Hf O O O O O Hf O Hf O O O O Hf O O O O Hf O O Hf O O Hf Hf O O Hf O Hf Hf O Hf O O O Hf O O O Hf O O O O O O Hf Hf O Y O V V O V V O Y O O O O O O V V O O O O O O O O O", "tags": "01010000111111011111110110011001001011101000011110000010000101001101001012122112212112211222111221112121111122121111221112221212122122122212122211111111111111111111111111", "positions_angstrom": [[3.743, 9.258, 7.383], [6.636, 2.549, 10.721], [0.996, 9.025, 6.542], [4.367, 1.019, 10.596], [5.669, 6.847, 7.549], [3.729, 0.395, 7.597], [1.188, 6.043, 6.222], [9.689, 3.949, 5.991], [6.84, 8.529, 15.935], [1.995, 4.852, 15.172], [0.042, 3.61, 12.819], [8.605, 0.236, 8.915], [1.447, 7.91, 10.691], [4.876, 3.433, 12.714], [6.398, 7.084, 8.974], [0.188, 6.028, 11.966], [2.232, 1.733, 12.118], [10.146, 4.603, 11.54], [0.182, 4.423, 10.004], [8.328, 9.094, 8.479], [6.35, 4.071, 12.808], [3.866, 4.059, 13.753], [3.985, 4.706, 6.344], [6.501, 10.024, 11.691], [2.86, 0.602, 11.22], [5.349, 4.508, 5.418], [6.988, 3.467, 7.251], [8.8, 0.132, 10.508], [9.93, 9.334, 15.222], [10.188, 5.199, 8.656], [9.614, 4.097, 7.618], [8.816, 9.669, 12.876], [8.946, 6.193, 8.941], [3.477, 3.138, 6.582], [2.636, 6.698, 12.918], [4.702, 2.614, 8.664], [7.471, 3.329, 11.901], [7.065, 7.147, 15.14], [5.07, 2.455, 10.213], [4.295, 1.884, 7.279], [9.453, 2.901, 13.893], [2.595, 9.152, 6.234], [4.532, 5.652, 7.594], [8.241, 4.316, 5.285], [0.747, 9.041, 8.152], [4.352, 3.555, 11.169], [1.284, 7.201, 12.208], [8.098, 8.061, 10.797], [8.312, 7.44, 14.033], [8.18, 1.117, 6.247], [0.695, 7.567, 5.875], [9.844, 1.242, 8.257], [0.072, 10.287, 6.053], [0.232, 5.026, 5.405], [1.882, 10.425, 10.138], [2.716, 5.594, 5.818], [6.854, 4.629, 6.1], [5.634, 1.477, 6.467], [7.288, 1.22, 8.658], [8.291, 2.322, 12.89], [9.772, 1.103, 6.605], [8.071, 9.552, 11.476], [5.046, 8.304, 7.046], [3.22, 8.6, 8.776], [8.529, 4.432, 11.385], [7.99, 7.577, 9.23], [6.85, 6.189, 6.61], [1.775, 8.932, 9.47], [0.929, 5.877, 7.833], [10.278, 2.436, 5.807], [9.478, 8.537, 13.847], [7.044, 1.832, 7.162], [8.414, 0.005, 18.808], [2.924, 3.072, 22.702], [2.904, 10.161, 20.531], [1.675, 6.564, 24.288], [5.778, 4.819, 24.712], [5.638, 6.569, 14.549], [2.214, 4.275, 17.016], [0.529, 4.815, 24.715], [1.676, 3.066, 24.288], [6.66, 4.164, 17.691], [8.173, 3.066, 22.702], [9.224, 1.22, 21.037], [9.022, 2.956, 19.03], [9.587, 8.314, 23.184], [6.925, 3.067, 24.289], [4.376, 8.659, 21.046], [2.803, 3.239, 20.583], [0.531, 8.315, 24.709], [4.338, 8.318, 23.184], [5.452, 10.068, 22.899], [4.044, 4.829, 20.984], [5.137, 5.047, 18.516], [0.206, 0.816, 17.156], [0.531, 1.317, 24.711], [8.172, 6.57, 22.702], [1.416, 4.642, 21.193], [8.888, 5.673, 18.769], [2.515, 6.298, 20.575], [2.972, 4.82, 24.66], [3.646, 6.073, 14.634], [0.201, 6.563, 22.899], [2.023, 8.294, 20.596], [0.943, 10.37, 20.068], [8.335, 0.888, 15.95], [7.658, 10.153, 20.614], [6.89, 8.115, 20.858], [0.203, 3.067, 22.898], [2.922, 10.066, 22.701], [7.813, 6.099, 16.113], [9.588, 4.815, 23.185], [8.934, 3.699, 15.155], [6.661, 4.622, 20.44], [10.177, 1.182, 19.158], [0.193, 4.351, 17.395], [8.222, 1.32, 24.66], [1.674, 10.065, 24.285], [7.876, 6.208, 20.412], [1.116, 2.608, 19.547], [3.686, 1.42, 21.123], [9.588, 1.317, 23.184], [5.78, 1.317, 24.714], [6.924, 6.568, 24.287], [7.767, 2.951, 20.648], [2.973, 8.317, 24.659], [0.104, 4.575, 19.477], [2.972, 1.319, 24.653], [0.518, 6.609, 19.885], [8.219, 4.818, 24.657], [4.338, 4.818, 23.185], [9.215, 4.708, 21.095], [8.223, 8.317, 24.66], [8.172, 10.068, 22.703], [8.498, 4.573, 17.011], [5.452, 3.067, 22.9], [2.923, 6.567, 22.702], [5.781, 8.32, 24.711], [4.085, 6.9, 19.258], [0.199, 10.066, 22.898], [4.035, 5.312, 16.805], [4.34, 1.317, 23.183], [6.926, 10.067, 24.289], [5.452, 6.569, 22.897], [2.169, 2.51, 14.121], [2.874, 2.407, 16.449], [9.904, 0.507, 15.716], [5.129, 0.07, 12.6], [4.034, 3.138, 18.764], [4.013, 1.697, 17.693], [3.689, 9.607, 15.158], [10.476, 1.7, 14.452], [6.777, 10.213, 17.115], [0.408, 8.166, 13.192], [5.607, 1.641, 17.313], [2.26, 4.981, 18.934], [4.356, 10.151, 16.56], [6.431, 6.684, 18.935], [5.004, 1.783, 13.076], [0.306, 8.39, 19.853], [5.465, 8.023, 19.745], [9.391, 8.532, 20.928], [3.373, 0.494, 18.715], [6.627, 1.334, 20.674], [2.559, 0.241, 14.681], [3.572, 9.902, 12.163], [10.47, 8.652, 18.325], [5.229, 9.788, 14.069], [5.819, 9.475, 18.978], [3.185, 7.982, 15.303]]}, "structure_after_r2SCAN": {"cell_angstrom": [10.5, 10.5, 30.0], "elements": "Si O Si O Si O Si Si O O O Si O Si O O O Si O O O O Si O Si O O O O Si O O O O O O Si Si Si Si Si O O O O O Si O O O O O O O O O Si O O O Si Si O O O Si O Si O O Si Si O O Hf Hf O O Hf O Hf O O O O Hf Hf O Hf O Hf O O Hf O O O O O Hf O Hf O O O O Hf O O O O Hf O O Hf O O Hf Hf O O Hf O Hf Hf O Hf O O O Hf O O O Hf O O O O O O Hf Hf O Y O V V O V V O Y O O O O O O V V O O O O O O O O O", "tags": "01010000111111011111110110011001001011101000011110000010000101001101001012122112212112211222111221112121111122121111221112221212122122122212122211111111111111111111111111", "positions_angstrom": [[3.743, 9.258, 7.383], [6.521, 2.599, 10.668], [0.996, 9.025, 6.542], [4.262, 1.06, 10.607], [5.669, 6.847, 7.549], [3.729, 0.395, 7.597], [1.188, 6.043, 6.222], [9.689, 3.949, 5.991], [6.568, 8.552, 15.828], [1.663, 4.822, 14.995], [-0.144, 3.648, 12.798], [8.601, 0.236, 8.914], [1.348, 7.92, 10.654], [4.756, 3.501, 12.704], [6.398, 7.084, 8.974], [-0.03, 6.082, 11.884], [2.088, 1.79, 12.031], [10.008, 4.624, 11.497], [0.146, 4.409, 10.005], [8.336, 9.093, 8.47], [6.229, 4.146, 12.751], [3.72, 4.086, 13.738], [3.985, 4.706, 6.344], [6.391, 10.072, 11.624], [2.745, 0.635, 11.197], [5.349, 4.508, 5.418], [6.988, 3.467, 7.251], [8.761, 0.146, 10.507], [9.738, 9.322, 15.184], [10.188, 5.199, 8.656], [9.614, 4.097, 7.618], [8.65, 9.733, 12.881], [8.946, 6.193, 8.941], [3.477, 3.138, 6.582], [2.426, 6.675, 12.847], [4.702, 2.614, 8.664], [7.332, 3.385, 11.837], [6.79, 7.193, 15.004], [4.958, 2.497, 10.224], [4.295, 1.884, 7.279], [9.229, 2.921, 13.834], [2.595, 9.152, 6.234], [4.532, 5.652, 7.594], [8.241, 4.316, 5.285], [0.747, 9.041, 8.152], [4.226, 3.602, 11.156], [1.094, 7.218, 12.154], [8.038, 8.097, 10.796], [8.078, 7.484, 13.944], [8.18, 1.117, 6.247], [0.695, 7.567, 5.875], [9.844, 1.242, 8.257], [0.072, 10.287, 6.053], [0.232, 5.026, 5.405], [1.825, 10.433, 10.089], [2.716, 5.594, 5.818], [6.854, 4.629, 6.1], [5.634, 1.477, 6.467], [7.288, 1.22, 8.658], [8.124, 2.333, 12.786], [9.772, 1.103, 6.605], [7.963, 9.597, 11.454], [5.046, 8.304, 7.046], [3.22, 8.6, 8.776], [8.401, 4.457, 11.29], [7.986, 7.585, 9.237], [6.85, 6.189, 6.61], [1.76, 8.929, 9.46], [0.929, 5.877, 7.833], [10.278, 2.436, 5.807], [9.283, 8.546, 13.802], [7.044, 1.832, 7.162], [7.925, 0.104, 18.637], [2.341, 3.173, 22.507], [2.353, 10.26, 20.344], [1.092, 6.665, 24.094], [5.195, 4.919, 24.517], [5.354, 6.641, 14.409], [1.78, 4.326, 16.876], [-0.054, 4.916, 24.52], [1.093, 3.167, 24.093], [6.181, 4.252, 17.55], [7.59, 3.166, 22.508], [8.664, 1.345, 20.849], [8.495, 3.06, 18.805], [9.004, 8.415, 22.989], [6.342, 3.167, 24.094], [3.834, 8.781, 20.834], [2.285, 3.342, 20.408], [-0.052, 8.416, 24.514], [3.755, 8.419, 22.989], [4.869, 10.169, 22.704], [3.537, 4.924, 20.803], [4.704, 5.142, 18.434], [-0.18, 0.874, 17.07], [-0.052, 1.418, 24.516], [7.589, 6.67, 22.507], [0.905, 4.754, 21.014], [8.408, 5.762, 18.592], [2.013, 6.413, 20.379], [2.388, 4.921, 24.466], [3.394, 6.092, 14.601], [-0.382, 6.664, 22.704], [1.498, 8.394, 20.354], [0.383, 10.443, 19.894], [8.014, 0.853, 15.734], [7.089, 10.263, 20.418], [6.323, 8.218, 20.734], [-0.38, 3.168, 22.703], [2.339, 10.166, 22.506], [7.466, 6.081, 15.936], [9.005, 4.915, 22.99], [8.615, 3.69, 15.06], [6.143, 4.752, 20.244], [9.654, 1.291, 19.012], [-0.235, 4.42, 17.241], [7.639, 1.421, 24.465], [1.091, 10.166, 24.091], [7.391, 6.348, 20.223], [0.599, 2.7, 19.397], [3.141, 1.516, 20.93], [9.005, 1.418, 22.99], [5.197, 1.417, 24.519], [6.341, 6.668, 24.092], [7.233, 3.067, 20.446], [2.39, 8.417, 24.464], [-0.384, 4.684, 19.315], [2.389, 1.419, 24.459], [0.028, 6.703, 19.689], [7.636, 4.918, 24.462], [3.755, 4.919, 22.99], [8.679, 4.795, 20.9], [7.64, 8.418, 24.466], [7.589, 10.169, 22.508], [8.064, 4.571, 16.902], [4.869, 3.168, 22.705], [2.34, 6.668, 22.507], [5.198, 8.42, 24.516], [3.613, 6.997, 19.079], [-0.384, 10.166, 22.704], [3.6, 5.407, 16.669], [3.757, 1.417, 22.988], [6.343, 10.168, 24.095], [4.868, 6.67, 22.702], [1.911, 2.609, 14.013], [2.466, 2.457, 16.303], [9.607, 0.508, 15.608], [5.026, 0.145, 12.553], [3.574, 3.211, 18.604], [3.599, 1.769, 17.552], [3.405, 9.652, 14.989], [10.234, 1.718, 14.387], [6.381, 10.287, 16.924], [0.208, 8.187, 13.122], [5.193, 1.716, 17.156], [1.805, 5.058, 18.78], [4.001, 10.189, 16.425], [5.968, 6.82, 18.76], [4.939, 1.851, 13.041], [-0.23, 8.484, 19.655], [4.96, 8.142, 19.572], [8.819, 8.563, 20.707], [2.917, 0.551, 18.531], [6.088, 1.455, 20.454], [2.284, 0.291, 14.525], [3.449, 9.948, 12.146], [9.94, 8.709, 18.122], [5.073, 9.894, 14.032], [5.39, 9.592, 18.818], [2.887, 8.036, 15.148]]}, "run_times": ["melt and quench of 2 cells with the learned potential PET-MAD, 64 runs (170 atoms): 2,615 to 6,395 s each on 4 vCPUs (AMD EPYC, Intel Xeon).", "r²SCAN relaxation, 128 runs (170 atoms): 99 to 728 s each on 16 vCPUs (AMD EPYC, Intel Xeon).", "HSE06 single point, 4 runs (170 atoms): 606 to 1,028 s each on 16 vCPUs (AMD EPYC, Intel Xeon)."]}